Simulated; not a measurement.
{"formula": "ThAu2Si2", "space_group": "I4/mmm", "property": "Bader charges", "method": {"name": "r²SCAN, with Bader's analysis of the density", "program": "our DFT code", "known_error": "In our tests on over 100 crystals, our DFT code's and VASP's mean charges of an element differed by 0.01 e in the median, and by about 0.3 e at most, in perchlorates, where our DFT code's match a calculation with all the electrons."}, "notes": ["A Bader charge is not an oxidation state: in a salt it's usually smaller, and in an alloy it also counts how the atoms share the space.", "Our own script averages the atoms' charges, and gives any maximum of the density on a bond between two like atoms of a non-metal or metalloid to those atoms.", "Electrons between the atoms, as in an electride, count as an atom's unless the density has a maximum there.", "The values leave out spin–orbit coupling."], "structure": {"cell": {"a": 4.355, "c": 10.098}, "sites": [["Th", "2a", 0, 0, 0], ["Au", "4d", 0, 0.5, 0.25], ["Si", "4e", 0, 0, 0.3855]], "relaxed_in": "r²SCAN", "starting_structure": "a calculated one from the Materials Project"}, "values": {"mean_charges_e": {"Th": 1.91, "Au": -0.96, "Si": 0.01}, "mean_basin_volumes_Å3": {"Th": 22.1, "Au": 21.4, "Si": 15.5}}, "ground_state": {"method": "r²SCAN", "program": "our DFT code", "energy_above_hull_meV_per_atom": 2, "magnetic_order": "none"}, "run_times": {"this_property": ["Our DFT code, r²SCAN single point with Bader charges (5 atoms, 972 k-points): 11 s on 4 vCPUs (AMD EPYC)."]}}